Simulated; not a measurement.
{"formula": "Y3Mg7Cu2", "space_group": "R-3m", "property": "relaxed structure and formation energy", "method": {"name": "r²SCAN", "program": "dft", "known_error": "On alloys and other crystals with few anions or none in our tests, it missed measured formation enthalpies by 0.05 eV per atom and volumes by 1.5% on average. Its competing phases and elements may have used any of our builds. Put on one zero, their energies agreed within 0.13 meV per atom in nine of ten, but about one magnetic run in fifty ended in another state."}, "notes": ["A learned potential took the relaxation's first steps, and DFT finished it. No distortion of lower symmetry was looked for, except any that an order of spins or orbitals brings, so the crystal may be unstable against one.", "The hull is built from a list of measured and predicted phases of these elements, in the same method. Most of those were relaxed by a learned potential and then loosely by DFT, which in a few left the potential's cell as it was.", "In our tests the cohesive energies of 22 transition metals missed by 0.4 eV per atom on average, and a compound carries its elements' errors in proportion.", "The states at the Fermi level are averaged over about 0.1 eV.", "A label such as Y1 counts that element's sites, in the structure's order.", "The formation energy is relative to hcp Y (ferromagnetic in r²SCAN, unlike the real metal; the moments lower that metal by about 40 meV per Y atom), hcp Mg and fcc Cu.", "Our list of phases has no other structure of this formula, so none was compared."], "structure": {"cell": {"a": 5.909, "c": 27.369}, "sites": [["Y", "3a", 0, 0, 0], ["Y", "6c", 0, 0, 0.1426], ["Mg", "3b", 0, 0, 0.5], ["Mg", "18h", 0.1651, 0.8349, 0.2584], ["Cu", "6c", 0, 0, 0.334]], "relaxed_in": "r²SCAN", "before_relaxation": {"source": "a calculated one from the Alexandria database", "space_group": "R-3m", "cell": {"a": 5.851, "c": 27.95}, "sites": [["Y", "3a", 0, 0, 0], ["Y", "6c", 0, 0, 0.1427], ["Mg", "3b", 0, 0, 0.5], ["Mg", "18h", 0.1651, 0.8349, 0.2575], ["Cu", "6c", 0, 0, 0.3339]]}}, "values": {"formation_energy_eV_per_atom": -0.074, "energy_above_hull_meV_per_atom": 72, "cohesive_energy_eV_per_atom": 2.75, "band_gap_eV": 0.0, "states_at_fermi_level_per_eV_per_atom": 0.82, "unenhanced_sommerfeld_coefficient_mJ_per_K2_per_mol_of_atoms": 1.93, "density_g_per_cm3": 3.39, "volume_Å3_per_atom": 22.99, "magnetic_order": "none", "dimensions_of_bonding": 3, "is_polar": false, "nearest_neighbours_Å": {"Mg–Cu": 2.66, "Mg–Mg": 2.93, "Y–Cu": 3.41, "Y–Mg": 3.47}, "neighbours": {"Y1": "6 Cu at 3.41 Å, 12 Mg at 3.60 Å and 2 Y at 3.90 Å", "Y2": "12 Mg (3 at 3.47, 6 at 3.49 and 3 at 3.59 Å) and 4 Y (3 at 3.66 and 1 at 3.90 Å)", "Mg1": "6 Mg at 3.04 Å and 6 Y at 3.47 Å [icosahedron]", "Mg2": "2 Cu at 2.66 and 2.67 Å, 5 Mg (2 at 2.93, 2 at 2.98 and 1 at 3.04 Å) and 5 Y (2 at 3.49, 1 at 3.59 and 2 at 3.60 Å)", "Cu": "6 Mg (3 at 2.66 and 3 at 2.67 Å), 3 Y at 3.41 Å and 3 Cu at 3.41 Å"}, "lowest_mixture_of_other_formulas": [{"formula": "Y5Mg13Cu5", "space_group": "Cmcm", "share_of_atoms": 0.73, "formation_energy_eV_per_atom": -0.157, "structure_is_from": "the Materials Project"}, {"formula": "YMg2", "space_group": "P6_3/mmc", "share_of_atoms": 0.25, "formation_energy_eV_per_atom": -0.108, "structure_is_from": "the Materials Project"}, {"formula": "Y2MgCu2", "space_group": "P4/mbm", "share_of_atoms": 0.02, "formation_energy_eV_per_atom": -0.232, "structure_is_from": "the Materials Project"}], "energy_above_that_mixture_meV_per_atom": 72}, "notes_on_the_results": {"notes": ["No lower state came from starting with parallel or opposed spins."]}, "run_times": {"relaxation_and_ground_state": ["The learned potential PET-MAD, first guess at the structure, which DFT may not use (12 atoms): 10 s on 4 vCPUs (AMD EPYC).", "r²SCAN single point, 9 runs (12 atoms): from 6 s (108 k-points, light settings) to 36 s (108 k-points, spin-polarised, light settings) on 4 vCPUs, summing to 2.6 min.", "r²SCAN single point, 4 runs (24 atoms, spin-polarised, light settings): from 18 s (98 k-points) to 44 s (100 k-points) on 16 vCPUs, summing to 2.0 min.", "r²SCAN relaxation (12 atoms, 196 k-points, 5 steps): 13 s on 16 vCPUs (Intel Xeon).", "r²SCAN single point with band energies (12 atoms, 196 k-points, bands at 98 k-points): 28 s on 16 vCPUs (Intel Xeon).", "Together these used 55 vCPU-minutes."]}}